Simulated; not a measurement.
{"formula": "RhTi3S6", "space_group": "R-3", "property": "optical response and colour of a metal", "method": {"name": "r²SCAN", "program": "dft", "known_error": "In our tests on 21 metals, its reflectance near 633 nm missed the measured one by 4 percentage points in the median, but by 19 to 28 in copper, TiN and AuAl₂, and in an earlier test by 38 in VN."}, "notes": ["The spectrum is that of independent particles, without local fields or spin–orbit coupling. The free electrons' damping isn't calculated, but taken as 0.1 eV. The transitions between bands are smeared by 0.1 eV, and their lifetimes, which would smooth peaks and dips, are left out.", "A reflectance is a flat surface's at normal incidence, and the colour is that of its mirror reflection in daylight. They and ε are means over polarisations. The film is free-standing and has that mean ε, and the sunlight is AM1.5G. The sphere is far smaller than the wavelength, and a value for a range is a mean over photon energy.", "The lowest plasmon is taken as the first energy at which ε₁ rises through zero with an ε₂ under 2, or under 5 if that zero is sharp. The strongest peak of energy loss can lie far higher. Over 8 eV ε₁ often grazes zero, so the plasmon can be many eV wide, and another zero could have counted. Its energy hasn't been tested against measurement."], "values": {"unscreened_plasma_energy_of_free_electrons_eV": 2.6, "least_unscreened_plasma_energy_over_polarisations_eV": 2.48, "polarisation_of_plasmon_and_onset": "none, as they are those of the mean ε", "lowest_plasmon_eV": 21.55, "interband_onset_eV": null, "reflectance_percent": {"450 nm": 34, "550 nm": 34, "633 nm": 44, "650 nm": 44}, "permittivity_at_633_nm": {"ε1": 2.0, "ε2": 13}, "interband_ε2": {"0.5 eV": 54, "0.75 eV": 34, "1 eV": 18, "1.25 eV": 13, "1.5 eV": 9.3, "2 eV": 12, "3 eV": 9.5, "5 eV": 8.6}, "colour_CIELAB": {"L*": 67, "a*": 7, "b*": 3, "C*": 8}, "sunlight_absorbed_by_an_opaque_piece_percent": 56, "daylight_through_a_10_nm_film_percent": 43, "width_of_hyperbolic_range_eV": 0.0, "absorption_of_a_small_sphere_in_water_um2_per_um3": {"400 to 700 nm": 17, "700 to 1350 nm": 9.2}, "mean_interband_ε2_from_800_to_2500_nm": 23}, "structure": {"cell": {"a": 5.896, "c": 17.199}, "sites": [["Rh", "3a", 0, 0, 0], ["Ti", "3b", 0, 0, 0.5], ["Ti", "6c", 0, 0, 0.171], ["S", "18f", -0.0012, 0.3364, 0.2504]], "relaxed_in": "r²SCAN", "starting_structure": "a calculated one from the Alexandria database"}, "ground_state": {"method": "r²SCAN", "program": "dft", "energy_above_hull_meV_per_atom": 0, "magnetic_order": "none"}, "notes_on_the_results": {"notes": ["The free electrons' plasma energy is 2.60 eV (2.7 across c and 2.5 along c). The mean ε₁ first rises through zero at 1.37 eV, but with an ε₂ of 10 that is too damped to count as a plasmon. The lowest zero that is sharp, or has little loss, is the plasmon at 21.55 eV.", "Up to 8 eV, the mean ε₂ of the transitions between bands has local peaks of 14 at 1.8 eV and 9.8 at 4.4 eV. It is already over 1 at 0.3 eV, the lowest energy that is looked at, so no onset is given. A clear window, in which it stays under 1 just above the plasmon, is looked for only where the plasmon lies under 5 eV.", "At 633 nm, depending on the polarisation, it reflects 44% across c and 42% along c, a contrast of 2 points.", "Between 0.5 and 5 eV, a small sphere of it in water absorbs with its most prominent peak at 1.36 eV, where its cross-section for each volume is 12 μm² per μm³ and ε is −2.9 + 12i for the polarisation that absorbs most. By 5 eV that cross-section has risen further, to 48. The sphere's plasmon needs ε₁ near −3.5 and a small ε₂.", "From 5.30 eV to 5.75 eV, ε₁ is negative for one polarisation and positive for another, and that is the widest of several such stretches. But to count as hyperbolic it has to be larger in size than ε₂ in both, and no such range is 0.05 eV wide. Within that stretch it comes nearest at 5.54 eV, where ε is 0.77 + 7.5i across c and −0.74 + 7.2i along c."]}, "run_times": {"this_property": ["r²SCAN single point with independent-particle optics (10 atoms, 432 k-points, 72 empty bands, k·p interpolation between the k-points): 22 min on 4 vCPUs (Intel Xeon)."]}}